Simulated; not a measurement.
{"formula": "MgH2", "space_group": "P4_2/mnm", "property": "an insulator's band gap by Slater's half-occupation idea, a semilocal stand-in for GW", "method": {"name": "the DFT-1/2 method, starting from the crystal as relaxed in r²SCAN", "program": "VASP 6.6.1; Quantum ESPRESSO 7.5 for the free atoms' tabulated potentials", "run_in": "PBEsol-1/2", "in_general": "Ferreira, Marques and Teles's method (2008) adds to PBEsol the change in an atom's potential on losing half an electron, cut off to give the widest gap. It is self-consistent, without spin–orbit coupling. Quantum ESPRESSO's atomic code gives that change in the potential, and VASP the levels. Our own scripts trim the change, add it to the PAW data, choose the shells and radii, and find the band edges.", "caveats": ["Its base functional and its rule for d shells were kept here partly because the alternatives overshot measured gaps further, and this crystal may have been among those compared."]}, "structure": {"cell": {"a": 4.484, "c": 2.997}, "sites": [["Mg", "2a", 0, 0, 0], ["H", "4f", 0.3047, 0.3047, 0]], "relaxed_in": "r²SCAN", "starting_structure": "a measured one from the Crystallography Open Database"}, "values": {"band_gap_in_PBEsol-1/2_in_eV": 6.69, "excess_of_the_least_direct_gap_over_the_band_gap_in_PBEsol-1/2_in_eV": 0.59}, "notes_on_the_results": {"notes": ["Band gap in PBEsol-1/2, by VASP, on the structure that r²SCAN gave: 6.69 eV, indirect, from a point near k = (0.14, 0.14, 0) to a point near k = (0.39, 0.39, 0.5). The least direct gap is 7.28 eV, at a point near k = (0.36, 0.36, 0.5). Here k is in the reciprocal axes of the conventional cell.", "In plain PBEsol, the valence top's projection on the atoms' orbitals is 88% H s. Half an electron was taken from H 1s.", "The radius was scanned on a coarser k-mesh, where plain PBEsol gives a gap of 3.51 eV. With H 1s's potential cut off at 0.95, 1.11 and 1.29 Å, the gap is 6.39, 6.66 and 6.63 eV, so 1.18 Å was taken, at the peak of a curve through those.", "With the correction, the projection is 93% H s at the valence top, and 75% Mg s and 13% H p at the conduction bottom. Only 25% of the bottom projects on the atoms' orbitals, so much of it lies outside their spheres, which those shares don't show.", "Band gap in r²SCAN itself, by our DFT code in the ground state: 4.38 eV, indirect, from a point near k = (0.14, 0.14, 0.04) to a point near k = (0.4, 0.4, 0.5)."]}, "run_times": {"this_calculation": ["VASP, PBEsol-1/2 ground state and band-edge search, with the coarser runs that choose the correction (6 atoms, 144 k-points): 32 s on 16 vCPUs (Intel Xeon)."]}}